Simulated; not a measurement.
{"formula": "LiCdP", "space_group": "F-43m", "property": "an insulator's gap by GW with its levels iterated, and r²SCAN's screening held", "method": {"name": "evGW₀, starting from the crystal as relaxed in r²SCAN", "program": "VASP 6.6.1; our DFT code", "as_run": ["evGW₀, by VASP on top of our DFT code's G₀W₀, on the structure that r²SCAN relaxed in our DFT code, without spin–orbit coupling or phonons. The levels in G are iterated, while the orbitals and the screening stay r²SCAN's."], "by_quantity": ["band gap, least direct gap: evGW₀"], "in_general": "The quasiparticle levels are put back into the Green's function until they reproduce themselves, while the orbitals and the screening stay r²SCAN's. That suits s and p semiconductors, and fails where r²SCAN's bands are poor. Spin–orbit coupling and phonons are left out. On nine simple solids it missed measured gaps, with phonons' effect removed, by 0.1 eV on average and 0.4 at worst. Our DFT code calculates the first step and VASP the further cycles. Our own scripts extrapolate the first step in plane waves and k-points, add the cycles' change, and interpolate onto denser bands."}, "notes": ["evGW₀, by VASP on top of our DFT code's G₀W₀, on the structure that r²SCAN relaxed in our DFT code, without spin–orbit coupling or phonons. The levels in G are iterated, while the orbitals and the screening stay r²SCAN's.", "Convergence: the first step is our DFT code's, extrapolated in its k-mesh and basis. What the cycles add to it is VASP's, on 64 k-points with the screening cut off at 100 eV. The numerical error is about ±0.08 eV, its largest part from the first step's extrapolations."], "structure": {"cell": {"a": 6.092}, "sites": [["Li", "4a", 0, 0, 0], ["Cd", "4b", 0.5, 0.5, 0.5], ["P", "4c", 0.25, 0.25, 0.25]], "relaxed_in": "r²SCAN", "starting_structure": "a calculated one from the Open Quantum Materials Database"}, "values": {"band_gap_by_evGW₀_in_eV": 1.5, "least_direct_gap_by_evGW₀_in_eV": 1.5}, "notes_on_the_results": {"notes": ["Band gap by evGW₀: 1.50 eV, direct, at Γ.", "Between the two edge states r²SCAN gives a gap of 1.11 eV, one step of GW from it gives 1.44 and evGW₀ gives 1.50.", "One step keeps only the share Z of the correction, 0.76 at the top and 0.79 at the bottom, and iterating the levels restores part of the rest."], "on_the_method": {"caveats": ["The numerical error is about ±0.08 eV, its largest part from the first step's extrapolations."], "uncertainty_of_the_calculation": {"band gap": "0.08 eV"}}}, "run_times": {"this_calculation": ["Our DFT code, G₀W₀@r²SCAN quasiparticle energies with their ground state, 6 runs (3 atoms): from 4 s (2×2×2 k-mesh, 142 bands, 100 eV screening cutoff) to 30 s (2×2×2 k-mesh, 1,900 bands, 600 eV screening cutoff) on 4 vCPUs (Intel Xeon), summing to 77 s.", "Our DFT code, r²SCAN single point with band energies (3 atoms, 6×6×6 k-mesh, bands at 28 k-points): 4 s on 4 vCPUs (Intel Xeon)."]}}